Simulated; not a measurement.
{"formula": "YB4", "space_group": "P4/mbm", "property": "relaxed structure and ground state", "method": {"name": "MS2", "program": "VASP 6.6.1", "in_general": "The crystal is relaxed with density functional theory in VASP, a plane-wave PAW code, using MS2, a meta-GGA functional, with spin. DFT starts from a learned potential's guess (PET-MAD or PET-OMat) where that lies near the starting structure, and from the starting structure too where the guess goes far. A few collinear magnetic orders are tried wherever a moment survives, and the relaxation keeps the starting symmetry unless such an order lowers it. All this is at 0 K, for perfectly ordered crystals, without zero-point energy, spin–orbit coupling, a Hubbard U or long-range dispersion forces. VASP gives the energies, forces and stresses, and our own optimiser moves the atoms and the cell, with the stress corrected for the finite cutoff. In our tests, runs on one structure settled in states up to 0.17 eV per atom apart, and volumes were up to 8% too small."}, "values": {"volume_Å3_per_atom": 10.03, "density_g_per_cm3": 4.38, "formation_energy_eV_per_atom": -0.611, "band_gap_eV": 0.0, "magnetic_order": "none"}, "structure": {"cell": {"a": 7.07, "c": 4.012}, "sites": [["Y", "4g", 0.1819, 0.6819, 0], ["B", "4e", 0, 0, 0.203], ["B", "4h", 0.4132, 0.9132, 0.5], ["B", "8j", 0.038, 0.176, 0.5]], "relaxed_in": "MS2", "starting_structure": "a calculated one from the Materials Project", "before_relaxation": {"space_group": "P4/mbm", "cell": {"a": 7.104, "c": 4.019}, "sites": [["Y", "4g", 0.1823, 0.6823, 0], ["B", "4e", 0, 0, 0.203], ["B", "4h", 0.4128, 0.9128, 0.5], ["B", "8j", 0.0383, 0.1758, 0.5]]}}, "notes_on_the_results": {"notes": ["Relaxed YB₄: space group P4/mbm, 20 atoms in the primitive cell, 10.03 Å³ per atom, 4.38 g/cm³", "Neighbours: Y has 18 B at 2.72 to 3.06 Å and 5 Y (1 at 3.64 and 4 at 3.66 Å). B1 has 5 B (1 at 1.63 and 4 at 1.74 Å) and 4 Y at 2.72 Å. B2 has 3 B (2 at 1.71 and 1 at 1.74 Å) and 6 Y (4 at 2.84 and 2 at 3.06 Å). B3 has 5 B (1 at 1.71, 2 at 1.74 and 2 at 1.80 Å) and 4 Y (2 at 2.73 and 2 at 2.82 Å).", "Formation energy: −0.611 eV per atom, from hcp Y (space group P6_3/mmc, ferromagnetic in MS2, unlike the real metal) and α-rhombohedral B (space group R-3m).", "Magnetism: no moments survive from a start with parallel spins.", "Band gap (MS2): none, so it is a metal. Its electrons could fill whole bands, but these overlap the next by at least 0.85 eV. The density of states at the Fermi level, averaged over about 0.1 eV, is 0.10 per eV per atom."]}, "run_times": {"this_calculation": ["VASP, MS2 single point, 2 runs (20 atoms): 2.9 min (24 k-points, spin-polarised, light settings) and 6.4 min (216 k-points) on 4 vCPUs (AMD EPYC).", "The learned potential PET-OMat, finite-difference Hessian to precondition DFT's relaxation, 2 runs (20 atoms): 9 to 12 s each on 4 vCPUs.", "VASP, MS2 relaxation, 2 runs (20 atoms): 3.5 min (216 k-points, 3 steps) and 3.5 min (90 k-points, 4 steps) on 16 vCPUs.", "VASP, MS2 single point with band energies (20 atoms, 216 k-points, bands at 69 k-points): 2.9 min on 16 vCPUs (Intel Xeon).", "Together these used 3.3 vCPU-hours."]}}